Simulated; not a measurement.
{"formula": "La2(HPO3)3·2H2O", "space_group": "P-1", "property": "phonon spectrum", "method": {"name": "harmonic phonons by finite displacements in r²SCAN", "program": "The DFT code for the forces and phonopy 4.13 for the interpolation, with our own scripts for the force constants and sums", "known_error": "In our tests of r²SCAN on insulators without moments, the highest optical frequency at Γ, without any longitudinal shift, was typically 1.3% from the measured one (91 crystals) and the entropy at 298 K 1.2% (62), with nine in ten within about 6 and 4%, but one soft polar mode was 30% too low."}, "notes": ["The force constants are from frozen waves at 8 distinct wavevectors, on a superlattice that is at least 16 Å across.", "The LO–TO splitting is from Born charges and ε∞ found by perturbation theory with r²SCAN.", "The optical frequencies at Γ are without the shift of the longitudinal modes.", "The sums over the modes are given whether or not the crystal survives to each temperature, and leave out anharmonicity and thermal expansion.", "An instability between the calculated wavevectors could be missed, as could a weak one to a uniform strain.", "The Debye temperature is that of a Debye spectrum with the same mean frequency, and can lie far from the usual one, which rests on the sound waves.", "The dispersion's lines are in the reciprocal axes of the conventional cell, and run from Γ up to the wave that doubles the primitive cell. A point with * is interpolated, which is least sure for the lowest branches, and can make a real mode imaginary. At ζ = 0 the longitudinal modes have their shift for that direction. Only the lowest and the highest modes are listed, and … stands for the rest.", "Wavevectors q are in the reciprocal axes of the conventional cell.", "The remaining notes are on the crystal's structure and ground state.", "The gap in r²SCAN is typically 20 to 30% too narrow, by our tests."], "values": {"has_imaginary_modes": false, "highest_frequency_cm-1": 3781, "optical_frequencies_at_gamma_cm-1": [69, 76, 77, 81, 85, 91, 100, 100, 105, 108, 112, 116, 120, 125, 126, 130, 133, 138, 142, 148, 148, 153, 157, 160, 161, 166, 167, 167, 168, 173, 175, 176, 181, 184, 184, 191, 192, 203, 205, 209, 209, 213, 217, 221, 223, 232, 238, 238, 240, 249, 254, 266, 274, 294, 294, 314, 320, 340, 370, 415, 428, 435, 436, 443, 449, 451, 462, 488, 490, 501, 506, 512, 515, 521, 530, 546, 559, 571, 573, 578, 585, 593, 632, 731, 743, 752, 784, 977, 979, 980, 988, 993, 995, 997, 1001, 1002, 1008, 1008, 1013, 1018, 1023, 1026, 1027, 1031, 1034, 1037, 1039, 1040, 1046, 1047, 1067, 1086, 1095, 1105, 1122, 1130, 1156, 1605, 1609, 1681, 1691, 2428, 2434, 2493, 2494, 2515, 2516, 3306, 3311, 3452, 3457, 3729, 3736, 3779, 3780], "highest_longitudinal_frequency_at_gamma_cm-1": 3781, "frequencies_at_zone_boundary_cm-1": {"q = (1/2, 1/2, 1/2)": [31, 59, 66, 68, 72, 75, 78, 80, 85, 91, 93, 97, 104, 117, 117, 120, 127, 127, 129, 129, 137, 138, 141, 143, 152, 154, 159, 160, 164, 171, 172, 174, 177, 178, 181, 182, 189, 189, 191, 198, 199, 205, 205, 209, 216, 221, 226, 228, 232, 236, 241, 246, 258, 259, 268, 271, 291, 305, 318, 324, 337, 374, 422, 428, 434, 441, 443, 445, 459, 463, 487, 492, 495, 501, 515, 519, 525, 531, 551, 552, 570, 575, 583, 597, 601, 632, 733, 747, 749, 785, 978, 980, 982, 988, 996, 998, 1000, 1001, 1003, 1007, 1008, 1013, 1018, 1018, 1026, 1028, 1032, 1035, 1042, 1044, 1045, 1046, 1052, 1056, 1086, 1098, 1114, 1119, 1143, 1172, 1605, 1610, 1685, 1689, 2430, 2435, 2493, 2494, 2516, 2516, 3304, 3316, 3451, 3458, 3728, 3739, 3779, 3780], "q = (0, 1/2, 0)": [31, 42, 58, 70, 73, 81, 84, 86, 91, 91, 101, 104, 104, 111, 116, 124, 125, 129, 129, 135, 137, 139, 140, 144, 149, 150, 158, 159, 167, 167, 169, 172, 175, 177, 181, 182, 183, 190, 197, 200, 202, 204, 208, 210, 216, 222, 227, 230, 233, 238, 240, 250, 252, 254, 257, 276, 298, 301, 313, 323, 336, 378, 413, 431, 432, 436, 440, 455, 459, 462, 487, 492, 501, 501, 513, 515, 526, 531, 550, 556, 569, 573, 583, 587, 594, 634, 730, 743, 752, 784, 978, 979, 980, 988, 995, 997, 1000, 1001, 1002, 1008, 1008, 1010, 1022, 1025, 1027, 1028, 1033, 1037, 1037, 1041, 1043, 1051, 1052, 1068, 1087, 1104, 1106, 1118, 1139, 1186, 1605, 1614, 1685, 1691, 2429, 2435, 2493, 2494, 2515, 2516, 3312, 3315, 3450, 3471, 3728, 3737, 3779, 3779], "q = (0, 1/2, 1/2)": [38, 44, 53, 65, 75, 75, 83, 86, 95, 97, 97, 102, 108, 110, 116, 124, 124, 129, 130, 133, 136, 137, 144, 146, 148, 150, 152, 160, 166, 172, 175, 176, 177, 181, 183, 184, 190, 193, 193, 195, 198, 200, 203, 209, 211, 214, 226, 227, 228, 234, 240, 249, 255, 266, 272, 272, 289, 306, 321, 321, 338, 374, 422, 425, 433, 435, 444, 450, 457, 461, 488, 489, 501, 502, 516, 523, 523, 528, 555, 561, 564, 573, 581, 584, 600, 634, 731, 743, 753, 785, 977, 979, 983, 989, 995, 998, 1000, 1000, 1002, 1006, 1008, 1011, 1016, 1026, 1027, 1034, 1035, 1037, 1037, 1043, 1045, 1046, 1054, 1055, 1086, 1100, 1104, 1136, 1146, 1179, 1605, 1611, 1684, 1691, 2429, 2435, 2493, 2494, 2516, 2516, 3310, 3315, 3451, 3459, 3728, 3737, 3779, 3780], "q = (1/2, 0, 1/2)": [38, 48, 54, 63, 71, 74, 80, 89, 90, 93, 95, 100, 103, 112, 117, 119, 126, 128, 133, 136, 136, 143, 148, 150, 153, 156, 160, 162, 165, 166, 171, 173, 176, 177, 179, 182, 187, 192, 194, 197, 204, 210, 211, 214, 217, 222, 222, 229, 229, 234, 237, 241, 245, 255, 267, 270, 292, 302, 312, 331, 336, 378, 427, 430, 432, 434, 443, 451, 452, 463, 486, 490, 500, 504, 513, 515, 529, 533, 546, 560, 565, 575, 587, 587, 601, 636, 731, 748, 749, 786, 978, 980, 981, 991, 995, 998, 1000, 1001, 1002, 1007, 1008, 1010, 1012, 1026, 1027, 1030, 1034, 1037, 1040, 1043, 1044, 1047, 1053, 1084, 1085, 1096, 1110, 1116, 1121, 1181, 1606, 1609, 1684, 1688, 2429, 2434, 2493, 2494, 2515, 2516, 3307, 3316, 3451, 3461, 3729, 3737, 3779, 3780], "q = (1/2, 0, 0)": [39, 48, 60, 65, 67, 69, 80, 88, 93, 94, 102, 103, 107, 108, 119, 120, 129, 130, 131, 134, 136, 142, 145, 149, 150, 153, 156, 157, 163, 164, 169, 173, 174, 176, 182, 183, 185, 188, 189, 196, 202, 207, 208, 215, 216, 221, 224, 226, 238, 242, 245, 247, 249, 258, 258, 272, 294, 297, 313, 333, 346, 370, 416, 427, 436, 439, 445, 447, 455, 460, 486, 491, 501, 501, 512, 517, 522, 534, 546, 566, 571, 576, 580, 590, 597, 634, 730, 746, 750, 786, 977, 980, 983, 988, 995, 997, 999, 1002, 1002, 1007, 1008, 1014, 1020, 1023, 1026, 1029, 1033, 1035, 1037, 1039, 1044, 1044, 1052, 1069, 1084, 1098, 1115, 1124, 1145, 1174, 1605, 1609, 1683, 1689, 2428, 2435, 2493, 2494, 2516, 2516, 3308, 3315, 3452, 3457, 3728, 3737, 3780, 3780], "q = (1/2, 1/2, 0)": [43, 48, 50, 64, 69, 72, 82, 83, 92, 93, 96, 101, 106, 111, 113, 118, 122, 131, 131, 133, 133, 144, 145, 149, 152, 153, 162, 162, 165, 166, 170, 172, 173, 176, 182, 183, 188, 190, 195, 197, 202, 204, 211, 212, 212, 218, 223, 230, 238, 241, 241, 244, 248, 259, 268, 272, 294, 296, 310, 328, 337, 387, 408, 431, 436, 437, 440, 447, 452, 464, 484, 496, 501, 508, 514, 514, 525, 528, 554, 557, 571, 573, 583, 587, 595, 632, 729, 747, 750, 786, 976, 979, 984, 990, 995, 996, 998, 1001, 1002, 1007, 1008, 1014, 1023, 1025, 1026, 1030, 1033, 1033, 1037, 1041, 1044, 1045, 1058, 1061, 1086, 1098, 1116, 1121, 1145, 1170, 1605, 1611, 1685, 1688, 2428, 2435, 2493, 2494, 2515, 2516, 3304, 3318, 3450, 3464, 3728, 3737, 3779, 3780], "q = (0, 0, 1/2)": [47, 48, 53, 61, 71, 76, 82, 86, 92, 93, 104, 106, 108, 113, 117, 119, 121, 127, 132, 138, 141, 143, 145, 146, 150, 151, 155, 156, 161, 167, 170, 174, 177, 178, 182, 183, 185, 185, 196, 196, 200, 203, 206, 211, 214, 223, 225, 227, 232, 239, 241, 244, 249, 264, 273, 275, 293, 302, 322, 322, 332, 377, 424, 427, 434, 438, 443, 445, 454, 462, 486, 490, 503, 506, 512, 518, 530, 531, 546, 564, 567, 578, 579, 588, 591, 633, 730, 743, 755, 785, 976, 979, 985, 988, 996, 996, 999, 1002, 1002, 1008, 1008, 1014, 1021, 1025, 1027, 1028, 1034, 1038, 1040, 1042, 1045, 1046, 1057, 1060, 1086, 1104, 1105, 1133, 1157, 1169, 1605, 1610, 1681, 1691, 2428, 2434, 2493, 2494, 2515, 2516, 3306, 3312, 3452, 3464, 3729, 3736, 3779, 3780]}, "dispersion_cm-1": {"(ζ, 0, 0)": {"ζ = 0": [0, 0, 0, 69, 76, 77, 81, 87, 91, 100, 101, 105, 108, 112, 116, 120, 125, "…", 3457, 3729, 3737, 3780, 3780], "ζ = 1/4*": [22, 30, 46, 70, 72, 75, 80, 82, 92, 94, 102, 105, 108, 112, 118, "…", 3457, 3729, 3737, 3780, 3780], "ζ = 1/2": [39, 48, 60, 65, 67, 69, 80, 88, 93, 94, 102, 103, 107, 108, 119, "…", 3457, 3729, 3737, 3780, 3780]}, "(0, ζ, 0)": {"ζ = 0": [0, 0, 0, 69, 76, 77, 81, 89, 91, 100, 100, 105, 108, 112, 116, 120, 125, "…", 3471, 3729, 3736, 3779, 3780], "ζ = 1/4*": [23, 28, 52, 64, 72, 77, 81, 86, 90, 95, 101, 106, 108, 109, 117, "…", 3471, 3729, 3737, 3779, 3780], "ζ = 1/2": [31, 42, 58, 70, 73, 81, 84, 86, 91, 91, 101, 103, 104, 111, 116, "…", 3471, 3728, 3737, 3779, 3779]}, "(0, 0, ζ)": {"ζ = 0": [0, 0, 0, 69, 76, 78, 81, 89, 91, 100, 100, 105, 108, 112, 116, 121, 126, "…", 3465, 3729, 3736, 3780, 3781], "ζ = 1/4*": [25, 30, 49, 65, 74, 76, 78, 87, 94, 99, 101, 102, 109, 110, 116, "…", 3465, 3729, 3735, 3780, 3780], "ζ = 1/2": [47, 48, 53, 61, 71, 76, 82, 86, 92, 93, 104, 106, 108, 113, 117, "…", 3464, 3729, 3735, 3779, 3780]}}, "density_of_states": {"bin_width_cm-1": 200, "percent_of_modes": [29, 16, 17, 4, 5, 17, 0, 0, 3, 0, 0, 0, 4, 0, 0, 0, 1, 1, 3]}, "mean_frequency_cm-1": 778, "mean_frequency_by_element_cm-1": {"La": 132, "H": 1563, "P": 583, "O": 448}, "debye_temperature_of_the_mean_frequency_K": 1492, "widest_gap_cm-1": 787, "branch_groups": [{"branches": 61, "range_cm-1": [0, 355], "kinetic_energy_percent": {"O": 62, "La": 19, "P": 12}}, {"branches": 1, "range_cm-1": [370, 387], "kinetic_energy_percent": {"H": 50, "O": 44}}, {"branches": 8, "range_cm-1": [408, 464], "kinetic_energy_percent": {"O": 65, "H": 23, "P": 11}}, {"branches": 8, "range_cm-1": [484, 535], "kinetic_energy_percent": {"O": 61, "H": 27, "P": 12}}, {"branches": 7, "range_cm-1": [545, 614], "kinetic_energy_percent": {"O": 49, "P": 32, "H": 18}}, {"branches": 1, "range_cm-1": [632, 636], "kinetic_energy_percent": {"H": 79, "O": 15}}, {"branches": 1, "range_cm-1": [729, 736], "kinetic_energy_percent": {"H": 95}}, {"branches": 2, "range_cm-1": [743, 756], "kinetic_energy_percent": {"H": 91}}, {"branches": 1, "range_cm-1": [784, 786], "kinetic_energy_percent": {"H": 95}}, {"branches": 30, "range_cm-1": [976, 1188], "kinetic_energy_percent": {"O": 43, "H": 37, "P": 20}}, {"branches": 2, "range_cm-1": [1605, 1615], "kinetic_energy_percent": {"H": 92}}, {"branches": 2, "range_cm-1": [1681, 1691], "kinetic_energy_percent": {"H": 93}}, {"branches": 2, "range_cm-1": [2428, 2435], "kinetic_energy_percent": {"H": 97}}, {"branches": 2, "range_cm-1": [2493, 2494], "kinetic_energy_percent": {"H": 97}}, {"branches": 2, "range_cm-1": [2515, 2517], "kinetic_energy_percent": {"H": 97}}, {"branches": 2, "range_cm-1": [3304, 3321], "kinetic_energy_percent": {"H": 94}}, {"branches": 2, "range_cm-1": [3450, 3473], "kinetic_energy_percent": {"H": 95}}, {"branches": 1, "range_cm-1": [3728, 3729], "kinetic_energy_percent": {"H": 94}}, {"branches": 1, "range_cm-1": [3735, 3739], "kinetic_energy_percent": {"H": 94}}, {"branches": 2, "range_cm-1": [3779, 3781], "kinetic_energy_percent": {"H": 94}}], "zero_point_energy_meV_per_atom": 144.6, "vibrational_free_energy_meV_per_atom": {"50 K": 144, "100 K": 143, "200 K": 134, "298 K": 120, "600 K": 49, "1000 K": -91}, "vibrational_entropy_J_per_K_mol_atoms": {"50 K": 1.4, "100 K": 4.8, "200 K": 11.3, "298 K": 16.4, "600 K": 28.2, "1000 K": 38.6}, "isochoric_heat_capacity_J_per_K_mol_atoms": {"50 K": 3.0, "100 K": 7.0, "200 K": 11.5, "298 K": 14.4, "600 K": 19.1, "1000 K": 21.6}, "isochoric_specific_heat_at_298_K_J_per_g_K": 0.596, "mean_on_site_force_constant_N_per_m": {"La": 192, "H": 223, "P": 970, "O": 367}, "rms_displacement_along_one_axis_at_298_K_Å": {"La": 0.092, "H": 0.205, "P": 0.096, "O": 0.131}, "rms_displacement_along_one_axis_at_0_K_Å": {"La": 0.036, "H": 0.148, "P": 0.046, "O": 0.069}, "rms_displacement_by_axis_at_298_K_Å": {"La": {"a": 0.099, "b": 0.093, "c": 0.091}, "H": {"a": 0.183, "b": 0.216, "c": 0.225}, "P": {"a": 0.098, "b": 0.097, "c": 0.096}, "O": {"a": 0.137, "b": 0.131, "c": 0.138}}}, "structure": {"cell": {"a": 8.2, "b": 8.379, "c": 9.477, "alpha": 62.4, "beta": 68.06, "gamma": 75.33}, "sites": [["La", "2i", 0.0978, 0.0704, 0.1384], ["La", "2i", 0.3098, 0.7227, 0.5094], ["H", "2i", -0.026, 0.4762, 0.8701], ["H", "2i", 0.0671, 0.3905, 0.6113], ["H", "2i", 0.2608, 0.3277, 0.6034], ["H", "2i", 0.1714, 0.6117, 0.964], ["H", "2i", 0.2423, 0.3417, 0.3397], ["H", "2i", 0.4246, 0.5806, 0.1072], ["H", "2i", 0.4587, 0.8757, 0.8391], ["P", "2i", 0.1238, 0.2159, 0.3949], ["P", "2i", 0.3302, 0.9727, 0.7583], ["P", "2i", 0.5069, 0.3259, 0.8399], ["O", "2i", -0.0089, 0.8112, 0.4279], ["O", "2i", -0.0042, 0.7051, 0.7204], ["O", "2i", 0.0646, 0.6402, 0.0406], ["O", "2i", 0.1737, 0.4348, 0.5946], ["O", "2i", 0.1669, 0.0238, 0.884], ["O", "2i", 0.2273, 0.0472, 0.372], ["O", "2i", 0.2722, 0.8461, 0.7142], ["O", "2i", 0.3355, 0.2609, 0.9726], ["O", "2i", 0.3493, 0.8226, 0.1909], ["O", "2i", 0.4087, 0.1412, 0.6109], ["O", "2i", 0.4817, 0.4597, 0.6694]], "relaxed_in": "r²SCAN", "starting_structure": "a calculated one from the Materials Project"}, "ground_state": {"method": "r²SCAN", "program": "dft", "energy_above_hull_meV_per_atom": 31, "magnetic_order": "none"}, "notes_on_the_results": {"notes": ["The zone's boundary is listed only where a wave doubles the cell. The softest mode there has 51% of its kinetic energy on La, 32% on O and 14% on P. H moves furthest."]}, "run_times": {"this_property": ["r²SCAN single point, 622 runs: from 9 s (46 atoms, 32 k-points) to 96 s (92 atoms, 16 k-points) on 16 vCPUs, summing to 7.1 h.", "r²SCAN DFPT permittivity and Born charges with their ground state (46 atoms, 3×3×3 k-mesh, further k-points of its own for the field's response): 43 s on 16 vCPUs (Intel Xeon).", "phonopy, phonon spectrum and thermal properties from given force constants (46 atoms): 24 s on 4 vCPUs (AMD EPYC).", "phonopy, phonon density of states from given force constants (46 atoms): 9 s on 4 vCPUs (AMD EPYC).", "phonopy, phonon dispersion from given force constants (46 atoms): 3 s on 4 vCPUs (AMD EPYC).", "Together these used 114 vCPU-hours."]}}